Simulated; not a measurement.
{"formula": "CuBS2", "space_group": "I-42d", "property": "orbital make-up of the electronic states", "method": {"name": "r²SCAN, with Löwdin's projections of the states", "program": "our DFT code", "known_error": "In our tests on 61 crystals, our DFT code and VASP agreed within 0.05 eV on a centre and 1 point on a share nine times in ten, but another choice of orbitals often changes a share by 10 to 60% of itself, and typically moves a centre by 0.1 eV, or by 0.3 for an early metal's d and 0.7 for a metal's p."}, "notes": ["Our DFT code projects the states on free atoms' orbitals, made orthogonal by Löwdin's method, and our own script averages over energy, so counts and shares are approximate.", "A shell's centre is the mean energy of the middle 80% of its filled states, over all its element's atoms, and its marks are the means around their 10% and 90% points. Its count includes its share of the bonds, so a formally empty shell has one too.", "Energies are from the valence-band top, and states are counted down to −12 eV, or −17 for B 2p and S 3p. A shell may have gaps between its marks, so its centre is a mean and needn't be a level. Weight in a distant band can pull a mark far out, and the centre too.", "The shares of the highest filled and the lowest empty state are means over any states that are degenerate with them. Those within 0.3 eV can differ, since a flatter band nearby can outweigh that state.", "The remaining notes are on the crystal's structure and ground state.", "r²SCAN puts Cu's and Ag's filled d levels too high, so such a compound's gap is typically 0.6 to 1.1 eV too narrow, and can close."], "caution": "Some of these results are doubtful; see the notes after them.", "structure": {"cell": {"a": 4.988, "c": 9.041}, "sites": [["Cu", "4a", 0, 0, 0], ["B", "4b", 0, 0, 0.5], ["S", "8d", 0.303, 0.25, 0.125]], "relaxed_in": "r²SCAN", "starting_structure": "a calculated one from the Materials Project"}, "values": {"filled_shells": {"Cu 3d": {"electrons_per_atom": 9.8, "centre_eV": -2.11, "lower_mark_eV": -4.2, "upper_mark_eV": -0.8}, "B 2p": {"electrons_per_atom": 2.3, "centre_eV": null, "lower_mark_eV": null, "upper_mark_eV": -3.2}, "S 3p": {"electrons_per_atom": 4.5, "centre_eV": -4.92, "lower_mark_eV": -8.4, "upper_mark_eV": -1.1}}, "shares_within_0.3_eV_of_the_valence_band_top_percent": {"Cu 3d": 48, "S 3p": 47, "B 2p": 2, "the rest": 4}, "shares_within_0.3_eV_of_the_conduction_band_bottom_percent": {"B 2p": 39, "S 3p": 7, "Cu 3d": 6, "the rest": 48}, "shares_of_the_highest_filled_state_percent": {"S 3p": 53, "Cu 3d": 43, "the rest": 3}, "shares_of_the_lowest_empty_state_percent": {"B 2p": 39, "Cu 3d": 7, "S 3p": 4, "the rest": 49}}, "ground_state": {"method": "r²SCAN", "program": "our DFT code", "energy_above_hull_meV_per_atom": 0, "magnetic_order": "none"}, "notes_on_the_results": {"notes": ["Part of B 2p lies far down, among the s bands, which pull its lower mark down to −14.9 eV, and can pull its centre too, which comes out at −7.90 eV, so neither is given as a value.", "The rest of the states lies in shells that aren't named, such as most elements' outer s, or in no orbital, as between the atoms. At the conduction-band bottom it is so large that the named shells are a poor description. Most metals' empty p shells aren't projected on, so their neighbours' counts and shares take in part of that weight."]}, "run_times": {"this_property": ["Our DFT code, r²SCAN single point with density of states (8 atoms, 6×6×6 k-mesh, 13×13×13 k-mesh for the density of states): 16 s on 16 vCPUs (AMD EPYC)."]}}